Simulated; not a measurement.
{"title": "Diffusion of Hf through MoP, by Mo vacancies", "series": ["Guests in MoP, on the Mo site", "Hf in conducting borides, oxides and phosphides, on a metal's site"], "method": "Plane-wave PAW DFT in our DFT code, in a neutral periodic cell of the ideal crystal, of fixed size, at 0 K, with no zero-point energy or spin–orbit coupling. The learned potential PET-OMat-S 1.0 proposed starting structures, and gives none of the values. r²SCAN relaxed them with quicker settings: a 2×2×2 k-mesh, a smearing of 0.2 eV, coarser grids, larger cores for a host's late metals, and plane waves that fade out around 390 eV. r²SCAN's energies are single points at those structures, on a 5×5×5 mesh (interpolated from a coarser one) with that cutoff at 450 eV and a search for lower electronic and magnetic states, and are extrapolated from a smearing of 0.1 eV to none. PBEsol, RPBE and optB86b-vdW gave single points on the coarse mesh, with spin only where r²SCAN has moments and with those structures stretched to each one's own lattice, and take r²SCAN's correction for the mesh.", "search": "The potential found 8 forms and tried 60 paths between them. r²SCAN then made 9 relaxations, screened the saddles that could matter by single points, and made 8 climbing-image elastic bands, from bent starts. No saddle's vibrations were calculated. The search allows one vacancy, within 5.8 Å of the guest, and at most one host atom on a wrong site, so it leaves out clusters of vacancies. This is diffusion through the perfect lattice, while in a real film grain boundaries are often much faster.", "definitions": "The migration barrier is the highest saddle of the lowest path found on which the guest can travel without end, over the defect's lowest form. The pair has to travel as a whole, so the vacancy must also get round the guest, or leave it and come back. A binding energy is positive where the two attract. The activation energies are the highest saddle over the lone guest on its site, with and without the cost of making the vacancy, and hold at low temperature while few guests are paired. But where a vacancy costs less than the binding energy, most guests on these sites are paired in equilibrium, so the one with equilibrium vacancies counts from the pair, and equals the migration barrier. Clusters aren't allowed for. A guest that prefers another sort of site has to pay that difference too. A removed host atom goes to a reservoir at either of two limits. Each is where the host meets that pure element (body-centred cubic Mo; black P) or, if that comes first, where the other element's vacancies cost nothing. Each method has its own limits, which are named as in r²SCAN. These are outer bounds, which ignore antisites, the host's other compounds and any that the guest would form. A relaxation volume is by how much the defect would swell the crystal at a fixed shape (which the bulk modulus also assumes), and directions are on the conventional cell's three axes.", "known_errors": "Against measurements, the main method's activation energies with equilibrium vacancies, taken at a pure element's chemical potential or midway between the two and not at these records' narrower limits, were 51% off on average (2.25 eV, and at worst 101% too high, for Mo in MoSi₂) for 10 cases in TiC, ZrC, NbC, NiAl, MoSi₂, TiSi₂, CoSi₂ and TiN, and 9 were too high. That misses our mark for the values. The other functionals erred alike. The cell's size and the search's limits explain a part. The rest, which wasn't tested, is probably that real samples are off stoichiometry, and diffuse by clusters of defects or along boundaries. So diffusion in a real film may be many decades faster. The barrier wasn't checked apart from the other terms. In tests, a final mesh 1.6 times as dense moved 9 barriers by 0.01 eV on average (0.4% of their size, and 0.03 eV at most), and 21 vacancies' formation energies by 0.03 eV on average (1.4% of their size, and 0.13 eV at most). Cells of twice the size moved 14 barriers by 0.09 eV on average (3.0% of their size, and 0.39 eV at most), and 12 vacancies' formation energies by 0.07 eV on average (2.3% of their size, and 0.29 eV at most). VASP in our DFT code's place moved 7 barriers by 0.01 eV on average (0.3% of their size, and 0.02 eV at most), and 4 vacancies' formation energies by 0.01 eV on average (0.3% of their size, and 0.02 eV at most). The search can miss a lower path or form. Of 53 routes that a test searched again, twice as hard and with other potentials, 4 ended with a saddle or a resting form over 0.1 eV lower, and 2 with one that much higher, by up to 23% of the barrier. Binding energies are less sure in proportion. The denser mesh moved 7 of them by 0.03 eV on average (9% of their size, and 0.06 eV at most), and the larger cells moved 10 by 0.04 eV (10%, and 0.14 eV at most).", "doubts": ["Some of these results are doubtful; see the notes after them."], "host": {"name": "MoP", "structure": "WC type", "space_group": "P-6m2 (187)", "r²SCAN lattice constants, Å": [3.236, 3.236, 3.181], "r²SCAN bulk modulus, GPa": 233, "supercell": "128 sites, at least 12.73 Å from their images", "formation energy, eV per atom": {"r²SCAN": -0.71, "PBEsol": -0.76, "RPBE": -0.63, "optB86b-vdW": -0.69}, "r²SCAN mean Bader charges, e": {"Mo": 0.81, "P": -0.81}, "r²SCAN chemical potentials, in eV from the pure elements'": {"Mo-rich": {"Mo": 0.0, "P": -1.41}, "P-rich": {"Mo": -1.41, "P": 0.0}}}, "values": {"migration barrier, eV": {"r²SCAN": 4.02, "PBEsol": 4.15, "RPBE": 3.85, "optB86b-vdW": 3.98}, "vacancy's formation energy, eV": {"against pure Mo": {"r²SCAN": 2.31, "PBEsol": 2.41, "RPBE": 2.08, "optB86b-vdW": 2.24}, "Mo-rich": {"r²SCAN": 2.31, "PBEsol": 2.41, "RPBE": 2.08, "optB86b-vdW": 2.24}, "P-rich": {"r²SCAN": 0.9, "PBEsol": 0.88, "RPBE": 0.82, "optB86b-vdW": 0.87}}, "activation energy with equilibrium vacancies, eV": {"Mo-rich": {"r²SCAN": 6.28, "PBEsol": 6.53, "RPBE": 5.88, "optB86b-vdW": 6.19}, "P-rich": {"r²SCAN": 4.87, "PBEsol": 5.01, "RPBE": 4.63, "optB86b-vdW": 4.82}}, "binding energy of the lowest pair, eV": {"r²SCAN": 0.05, "PBEsol": 0.03, "RPBE": 0.04, "optB86b-vdW": 0.03}, "activation energy at a fixed concentration of vacancies, eV": {"r²SCAN": 3.97, "PBEsol": 4.12, "RPBE": 3.81, "optB86b-vdW": 3.95}, "r²SCAN binding energy of a pair 5.6 Å apart, partly with the quicker settings, eV": 0.04, "the path's highest hop that moves the guest": {"in which": "the guest moves 3.16 Å", "its top over the lowest pair, eV": {"r²SCAN": 3.07, "PBEsol": 3.27, "RPBE": 2.96, "optB86b-vdW": 3.15}}, "directions": "That barrier is for travel within the (0 0 1) plane or any equivalent. A vacancy that goes further than 5.8 Å from the guest wasn't tried, and might open more directions at that barrier.", "migration barrier in all three dimensions (an upper bound), eV": {"r²SCAN": 5.39, "PBEsol": 5.67, "RPBE": 5.1, "optB86b-vdW": 5.43}, "agreement": "r²SCAN, PBEsol, RPBE and optB86b-vdW put the migration barrier from 3.85 to 4.15 eV, a spread of 7% of r²SCAN's value."}, "rates": {"about": "Each is log₁₀ of a rate in s⁻¹, as ν exp(−E/kT) with that functional's energy. ν is 4.3 THz, the frequency in a sine-shaped well of the limiting hop's r²SCAN height, length and mass. That leaves out the entropy and the number of equivalent hops, which can add two or more decades, and an error of 0.1 eV is 0.75 decades at 400 °C.", "one pair's passages over the highest saddle": {"100 °C": {"r²SCAN": -41.7, "PBEsol": -43.4, "RPBE": -39.4, "optB86b-vdW": -41.2}, "400 °C": {"r²SCAN": -17.5, "PBEsol": -18.4, "RPBE": -16.2, "optB86b-vdW": -17.2}, "800 °C": {"r²SCAN": -6.3, "PBEsol": -6.8, "RPBE": -5.5, "optB86b-vdW": -6.1}}}, "the lowest form, in r²SCAN": {"form": "The guest is on a site of Mo, 0.04 Å from its centre. Empty site: Mo (3.2 Å from the guest).", "guest's nearest atoms' distances, Å": {"P": [2.52, 2.52, 2.53, 2.53, 2.54, 2.54], "Mo": [3.2, 3.2, 3.23, 3.25, 3.27, 3.27, 3.28]}, "guest's Bader charge, e": 1.66, "guest's Bader volume, Å³": 12.4, "guest's moment, μB": 0.0, "relaxation volume, Å³": 4.0, "atoms around the guest (x y z from it, Å)": "P -0.02 1.93 1.63; P -0.02 1.93 -1.63; P -1.69 -0.94 1.63; P -1.69 -0.94 -1.63; P 1.65 -0.95 1.68; P 1.65 -0.95 -1.68; Mo -0.04 0.00 -3.20; Mo -0.04 0.01 3.20; Mo 1.59 -2.82 0.00; Mo -1.66 -2.80 0.00; Mo -1.65 2.82 0.00; Mo 1.59 2.86 0.00; Mo -3.28 0.01 0.00"}, "the highest saddle, in r²SCAN": {"on a hop in which": "an atom of Mo moves 3.28 Å", "that atom's nearest atoms' distances, Å": {"P": [2.3, 2.32, 2.49, 2.55, 2.86, 2.93], "Mo": [2.6]}, "guest's nearest atoms' distances, Å": {"P": [2.51, 2.52, 2.52, 2.52, 2.55, 2.55], "Mo": [3.19, 3.23, 3.24, 3.24, 3.26, 3.26]}, "guest's Bader charge, e": 1.66, "guest's Bader volume, Å³": 12.5, "guest's moment, μB": 0.02, "relaxation volume, Å³": 10.6, "atoms around the guest (x y z from it, Å)": "P 0.01 1.91 -1.63; P 0.00 1.92 1.63; P -1.66 -0.98 -1.62; P -1.67 -0.98 1.62; P 1.57 -0.84 1.82; P 1.59 -0.88 -1.79; Mo 2.54 -1.93 0.05; Mo -0.06 0.01 -3.23; Mo -1.63 2.80 0.00; Mo -0.08 0.03 3.24; Mo -3.26 -0.02 0.00; Mo 1.62 2.83 0.00; Mo -1.66 -2.84 0.00"}, "path": {"about": "Energies here are r²SCAN's with the quicker settings, over form A, which is the lowest with the final ones. These hops can be repeated without end, and each round advances the guest by 2.8 Å along [1 -1 0] on average.", "forms": {"A": {"energy, eV": 0.0, "form": "The guest is on a site of Mo, 0.04 Å from its centre. Empty site: Mo (3.2 Å from the guest)."}, "B": {"energy, eV": 0.08, "form": "The guest is on a site of Mo, 0.0 Å from its centre. Empty site: Mo (5.6 Å from the guest)."}}, "hops": [{"from": "A", "to": "B", "in which": "an atom of Mo moves 3.24 Å", "top, eV": 3.93}, {"from": "B", "to": "A", "in which": "an atom of Mo moves 3.24 Å", "top, eV": 3.93}, {"from": "A", "to": "A", "in which": "an atom of Mo moves 3.28 Å", "top, eV": 4.0}, {"from": "A", "to": "A", "in which": "the guest moves 3.16 Å", "top, eV": 3.03}]}, "notes_on_the_results": {"doubts": ["The final run for the highest saddle fell 0.08 eV into another electronic or magnetic state, and the atoms weren't relaxed again.", "With the final settings the highest saddle has forces of up to 0.83 eV/Å, so its energy may be a little high.", "The final run for another saddle fell 0.07 eV into another electronic or magnetic state, and the atoms weren't relaxed again."]}, "run_times": ["r²SCAN relaxation of the perfect supercell, in our DFT code (128 atoms): 72 s on 16 vCPUs (AMD EPYC).", "r²SCAN single points at the full cutoff, on the fine mesh with a search for lower electronic states, and on the coarse mesh, in our DFT code (128 atoms): 1,116 s on 16 vCPUs (Intel Xeon).", "single points in PBEsol, RPBE, optB86b-vdW, in our DFT code, 2 runs (127 to 128 atoms): 131 to 164 s each on 8 vCPUs (AMD EPYC).", "relaxations of a reference crystal or molecule in each functional, in our DFT code, 8 runs (1 to 8 atoms): 5 to 62 s each on 8 vCPUs (AMD EPYC).", "a search for forms and paths with the learned potential PET-OMat-S 1.0, which only proposes structures (127 atoms): 352 s on 8 vCPUs (Intel Xeon).", "a stretch of the search for the lowest path, which is many r²SCAN relaxations and elastic bands, in our DFT code (127 atoms): 191 s on one H100.", "r²SCAN single points at the full cutoff, on the fine mesh with a search for lower electronic states, and on the coarse mesh, in our DFT code, 9 runs (127 to 128 atoms): 34 to 67 s each on one H100.", "single points in PBEsol, RPBE, optB86b-vdW, in our DFT code, 2 runs (127 to 128 atoms): 11 to 133 s each on one H100.", "a search for single sites' forms with the learned potential PET-OMat-S 1.0, which only proposes structures, 2 runs (127 to 128 atoms): 75 to 412 s each on 4 vCPUs (AMD EPYC).", "r²SCAN relaxations of one site, in our DFT code, 2 runs (127 to 128 atoms): 73 to 154 s each on 8 vCPUs (AMD EPYC, AMD EPYC 9755).", "r²SCAN single points at the full cutoff, on the fine mesh with a search for lower electronic states, and on the coarse mesh, in our DFT code (127 atoms): 407 s on 32 vCPUs (AMD EPYC)."]}